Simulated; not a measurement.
{"formula": "BaPtF6", "space_group": "R-3m", "property": "Seebeck coefficient against doping and temperature", "of": {"carriers": "electrons"}, "method": {"name": "Boltzmann equation at a constant relaxation time, on r²SCAN's bands with spin–orbit coupling", "program": "The DFT code and BoltzTraP2 26.3.1", "known_error": "In our only tests with gaps over 1 eV in r²SCAN, on three oxides and TiCoSb, whose gaps reach 2.2 eV, it fell short of all 14 measured coefficients, typically by a third."}, "notes": ["BoltzTraP2 interpolated the bands from 125 k-points that symmetry leaves distinct, and misses further points near the edges by about 1 meV.", "Each mass is that of one parabolic band with as many electrons and the same conductivity or Seebeck coefficient.", "The values without an axis are for grains of all orientations side by side.", "While one sign of carrier conducts, the coefficient depends on how the relaxation time changes with energy, and not on its length. The second set of values has scattering in proportion to the density of states, which in doped crystals missed measurements by more, nearly always falling short, and sometimes had the wrong sign.", "Doping only moves the Fermi level in the static crystal's bands, which is crude at 10²¹ per cm³. Phonon drag and polarons are left out, and whether the crystal can be so doped or so heated isn't calculated.", "The remaining notes are on the crystal's structure and ground state.", "In our tests on compounds of Rh, Ir, Pd, Pt or Au with oxygen or a halogen, the gap in r²SCAN was typically 30 to 50% narrower than HSE06's, which may itself be too wide.", "With spin–orbit coupling a gap in r²SCAN is usually too narrow, so it needn't be nearer the real one than the gap without."], "caution": "Some of these results are doubtful; see the notes after them.", "values": {"net_doping_per_cm3": [1e+18, 1e+19, 1e+20, 1e+21], "seebeck_coefficient_microvolt_per_K": {"300 K": [-732, -535, -348, -196], "600 K": [-841, -642, -445, -250], "900 K": [-867, -669, -470, -271]}, "seebeck_coefficient_with_scattering_by_density_of_states_microvolt_per_K": {"300 K": [-560, -363, -181, -76], "600 K": [-738, -540, -346, -179], "900 K": [-813, -614, -417, -230]}, "seebeck_coefficient_by_axis_microvolt_per_K": {"a": {"300 K": [-730, -533, -347, -198], "600 K": [-840, -642, -444, -249], "900 K": [-865, -667, -468, -270]}, "c": {"300 K": [-734, -537, -350, -194], "600 K": [-841, -643, -445, -251], "900 K": [-869, -670, -472, -273]}}, "conductivity_over_relaxation_time_1e18_per_ohm_m_s": {"300 K": [0.01, 0.1, 0.97, 8.8], "600 K": [0.0078, 0.078, 0.77, 7.5], "900 K": [0.0066, 0.066, 0.65, 6.4]}, "conductivity_over_relaxation_time_by_axis_1e18_per_ohm_m_s": {"a": {"300 K": [0.0078, 0.078, 0.76, 6.8], "600 K": [0.0061, 0.061, 0.6, 5.8], "900 K": [0.0051, 0.051, 0.51, 4.9]}, "c": {"300 K": [0.014, 0.14, 1.4, 13], "600 K": [0.011, 0.11, 1.1, 11], "900 K": [0.0095, 0.095, 0.95, 9.2]}}, "fermi_level_above_the_conduction_band_bottom_eV": {"300 K": [-0.13, -0.07, -0.01, 0.06], "600 K": [-0.35, -0.23, -0.11, 0.01], "900 K": [-0.6, -0.42, -0.24, -0.05]}, "conductivity_mass_in_electron_masses": {"300 K": [2.8, 2.8, 2.9, 3.2], "600 K": [3.6, 3.6, 3.6, 3.8], "900 K": [4.3, 4.3, 4.3, 4.4]}, "seebeck_mass_in_electron_masses": {"300 K": [6.3, 6.4, 6.9, 9.3], "600 K": [7.4, 7.4, 7.4, 7.3], "900 K": [6.0, 6.0, 6.0, 5.8]}, "highest_power_factor_over_relaxation_time_1e10_W_per_m_K2_s": {"300 K": 34, "600 K": 47, "900 K": 47}, "doping_at_that_power_factor_per_cm3": {"300 K": 1e+21, "600 K": 1e+21, "900 K": 1e+21}, "seebeck_coefficient_at_that_power_factor_microvolt_per_K": {"300 K": -196, "600 K": -250, "900 K": -271}, "gap_of_these_bands_eV": 2.86}, "structure": {"cell": {"a": 7.488, "c": 7.263}, "sites": [["Ba", "3a", 0, 0, 0], ["Pt", "3b", 0, 0, 0.5], ["F", "18h", 0.117, 0.883, 0.6671]], "relaxed_in": "r²SCAN", "starting_structure": "a calculated one from the Open Quantum Materials Database"}, "ground_state": {"method": "r²SCAN", "program": "dft", "energy_above_hull_meV_per_atom": 5, "magnetic_order": "none"}, "notes_on_the_results": {"notes": ["The bands have a gap of 2.86 eV, against a gap of 3.11 eV without spin–orbit coupling.", "Within 0.3 eV of their bottom, the conduction bands have minima at Γ (one valley), at Γ (one valley, 0.11 eV higher) and at the zone-boundary point k = (0, 1, 0.5) (one valley, 0.19 eV higher). Here k is in the reciprocal axes of the conventional cell. Valleys with a barrier of under 15 meV between them count as one.", "The highest power factor is sought among the dopings of 10¹⁷ to 10²¹ per cm³ that give the coefficient the carriers' own sign, and leave the Fermi level within 0.5 eV of the gap. At 300, 600 and 900 K it is still rising at one of those limits.", "The remaining notes are on the crystal's structure and ground state.", "The crystal lies 5 meV per atom above another structure of this formula, one from OQMD in space group R-3."]}, "run_times": {"this_property": ["r²SCAN+SOC single point with band energies, 2 runs (8 atoms, 100 k-points): 10 s (bands at 40 k-points) and 15 s (bands at 125 k-points) on 16 vCPUs (AMD EPYC).", "BoltzTraP2, band interpolation and Boltzmann transport (8 atoms, 5 bands, 125 irreducible k-points): 5 s on 4 vCPUs (Intel Xeon).", "BoltzTraP2, band interpolation and search for valleys (8 atoms, 5 bands, 125 irreducible k-points): 2 s on 4 vCPUs (Intel Xeon).", "Together these used 7.1 vCPU-minutes."]}}